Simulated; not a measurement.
{"formula": "CaYSc2", "space_group": "P4mm", "property": "Bader charges", "method": {"name": "r²SCAN, with Bader's analysis of the density", "program": "our DFT code", "known_error": "In our tests on over 100 crystals, our DFT code's and VASP's mean charges of an element differed by 0.01 e in the median, and by about 0.3 e at most, in perchlorates, where our DFT code's match a calculation with all the electrons."}, "notes": ["A Bader charge is not an oxidation state: in a salt it's usually smaller, and in an alloy it also counts how the atoms share the space.", "Our own script averages the atoms' charges, and gives any maximum of the density on a bond between two like atoms of a non-metal or metalloid to those atoms.", "The remaining notes are on the crystal's structure and ground state.", "r²SCAN can give a metal moments that are too large, or that the real one lacks, and can choose the wrong order."], "caution": "Some of these results are doubtful; see the notes after them.", "values": {"mean_charges_e": null}, "structure": {"cell": {"a": 3.605, "c": 9.607}, "sites": [["Ca", "1a", 0, 0, 0], ["Y", "1b", 0.5, 0.5, 0.305], ["Sc", "1a", 0, 0, 0.5281], ["Sc", "1b", 0.5, 0.5, 0.7247]], "relaxed_in": "r²SCAN", "starting_structure": "a calculated one from the Alexandria database"}, "ground_state": {"method": "r²SCAN", "program": "our DFT code", "energy_above_hull_meV_per_atom": 105, "magnetic_order": "ferrimagnetic"}, "notes_on_the_results": {"notes": ["A run for this analysis departs from the ground state's: the energy differs by over 25 meV per atom and a moment differs by 0.63 μB. So one of the two isn't converged, or they are in different states. For that reason its figures, which follow, don't count as the crystal's values.", "Bader charges, in e, as each element's mean: Ca +1.05 and Y +0.17.", "The density has maxima away from the nuclei, whose 0.46 electrons per formula unit belong to no atom.", "Some are so faint that a small change of the density could remove them. Sc has −0.38 e with them and about −0.61 without, so its charge is not settled.", "The atoms' regions have mean volumes, in Å³, of: Ca 20.4, Y 34.8 and Sc 32.7. They leave out 3% of the cell, where the density is under 0.001 electrons per bohr³ or belongs to no atom."]}, "run_times": {"this_property": ["Our DFT code, r²SCAN single point with Bader charges, 2 runs (4 atoms, 1,620 k-points, spin-polarised): 4.4 to 5.1 min each on 4 vCPUs (Intel Xeon)."]}}